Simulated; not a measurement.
{"series": "OH, at the dangling bond that H124 leaves in a stack of SiO₂ on Si(110), and in stacks of the same bonding, by the channel's share of Ge", "what_changes": "the channel's share of Ge", "about": "These values are gathered from the members' own records, and the series may have further members that aren't given here. A pair of members is compared in the methods that have both. The methods disagree on it if two put it in opposite orders, each by more than any stated margin, and it's otherwise too close to tell if one is within that margin. Signs are counted likewise. A percentage is null where the mean size is within the margin. Agreement between methods doesn't show that they're right.", "quantities": [{"quantity": "the binding energy against the free atoms or radicals, in eV, with the Fermi level at mid-gap in the material that each member names", "methods_and_checks": [{"for": ["0%: a dangling bond on Si, backed by three Si (a centre of the Pb family), with Si"], "about": "Plane-wave PAW DFT, with waves that fade out about a cutoff of 510 eV and end at 561, the one k-point (¼, ¼, ¼) and 0.01 eV of Gaussian smearing. The meta-GGA r²SCAN and the screened hybrid HSE06 each relaxed all the atoms, at a fixed lattice. The learned potential PET-MAD proposed the forms. Each defect is in its lowest held charge, and a group such as OH is whole unless a note says otherwise. A layer's band edges are calculated apart, in the same functional on a k-mesh, and lined up by the potential at its inner atoms. They are the bulk material's, and lack a thin layer's confinement, though a monolayer's are those of the lone sheet. A crystal's have r²SCAN's shift from spin–orbit coupling, which nothing else has, and a glass's lie in the tails of its bands. Against 10 measured activation energies of H₂'s reaction with dangling bonds and of the H's loss, with zero-point terms, HSE06 was 0.35 eV off on average (16% of their size). That missed our marks, but beat predicting no change between like cases. The others' mean misses were: HISS 0.36 eV (17%), r²SCAN 0.39 eV (18%). At the Si and Ge of a channel, its barriers counted from H₂ in the gas were on average 0.33 eV too low (21%), and its energies to free an H atom 0.48 eV too high (18%). Some of the measured barriers count from H₂ dissolved in the oxide, which could move that first error by 0.1 eV (6%) either way. Those are all in Si, SiGe, SiC or SiO₂, and no other material's, passivant's or step's energy was checked. r²SCAN's anharmonic X–H stretches were on average 2.6% from 12 measured ones, some of them on free surfaces. That failed our check, as it did no better between like cases than predicting no change. Against 10 measured levels of dangling bonds at Si and SiC under SiO₂, HSE06 was 0.58 eV off on average (28% of the gap). That failed our check, as it did no better between like cases than predicting no change. On Si its +1/0 levels were on average 0.31 eV too low (28%), and its 0/−1 levels 0.13 eV too high (12%). On SiC those of a C adatom over a second-layer C, which may not be the measured centre, were 2.01 eV too high (62%). Against 46 measured levels of main-group defects in bulk crystals, placed in the middle of such stacks' channels, HSE06 gave a value for 43, and was 0.13 eV off on average (7% of the gap). That missed our marks, but beat predicting no change between like cases. Against 24 measured levels of transition metals placed likewise, HSE06 was 0.18 eV off on average (13% of the gap). That passed our check. Against 9 measured levels in insulators, which are less surely assigned, HSE06 gave a value for 7, and was 0.54 eV off on average (8% of the insulator's calculated gap), mostly too low. That missed our marks, but beat predicting no change between like cases. Against 36 measured valence offsets at insulators, HSE06 was 0.73 eV off on average (36% of their size), mostly too low. That missed our marks, but beat predicting no change between like cases. HSE06's isotropic hyperfine couplings were a median of 22% from 9 measured ones. That missed our marks, but beat predicting no change between like cases. For SiO₂ on Si(110), the HSE06 barrier for holes from Si into amorphous SiO₂, as a mean over its interfaces, is 0.91 eV (20%) under the median of 4 laboratories' measurements. For SiO₂ on Si(110), the HSE06 barrier for electrons from the valence edge of Si into amorphous SiO₂, as a mean over its interfaces, is 0.33 eV (8%) under the median of 2 laboratories' measurements."}, {"for": ["25%: a dangling bond on Si, backed by three Si (a centre of the Pb family), with Si₀.₇₅Ge₀.₂₅"], "about": "Plane-wave PAW DFT, with waves that fade out about a cutoff of 510 eV and end at 561, the one k-point (¼, ¼, ¼) and 0.01 eV of Gaussian smearing. The meta-GGA r²SCAN and the screened hybrid HSE06 each relaxed all the atoms, at a fixed lattice. The learned potential PET-MAD proposed the forms. Each defect is in its lowest held charge, and a group such as OH is whole unless a note says otherwise. A layer's band edges are calculated apart, in the same functional on a k-mesh, and lined up by the potential at its inner atoms. They are the bulk material's, and lack a thin layer's confinement, though a monolayer's are those of the lone sheet. A crystal's have r²SCAN's shift from spin–orbit coupling, which nothing else has, and a glass's lie in the tails of its bands. Against 10 measured activation energies of H₂'s reaction with dangling bonds and of the H's loss, with zero-point terms, HSE06 was 0.35 eV off on average (16% of their size). That missed our marks, but beat predicting no change between like cases. The others' mean misses were: HISS 0.36 eV (17%), r²SCAN 0.39 eV (18%). At the Si and Ge of a channel, its barriers counted from H₂ in the gas were on average 0.33 eV too low (21%), and its energies to free an H atom 0.48 eV too high (18%). Some of the measured barriers count from H₂ dissolved in the oxide, which could move that first error by 0.1 eV (6%) either way. Those are all in Si, SiGe, SiC or SiO₂, and no other material's, passivant's or step's energy was checked. r²SCAN's anharmonic X–H stretches were on average 2.6% from 12 measured ones, some of them on free surfaces. That failed our check, as it did no better between like cases than predicting no change. Against 10 measured levels of dangling bonds at Si and SiC under SiO₂, HSE06 was 0.58 eV off on average (28% of the gap). That failed our check, as it did no better between like cases than predicting no change. On Si its +1/0 levels were on average 0.31 eV too low (28%), and its 0/−1 levels 0.13 eV too high (12%). On SiC those of a C adatom over a second-layer C, which may not be the measured centre, were 2.01 eV too high (62%). Against 46 measured levels of main-group defects in bulk crystals, placed in the middle of such stacks' channels, HSE06 gave a value for 43, and was 0.13 eV off on average (7% of the gap). That missed our marks, but beat predicting no change between like cases. Against 24 measured levels of transition metals placed likewise, HSE06 was 0.18 eV off on average (13% of the gap). That passed our check. Against 9 measured levels in insulators, which are less surely assigned, HSE06 gave a value for 7, and was 0.54 eV off on average (8% of the insulator's calculated gap), mostly too low. That missed our marks, but beat predicting no change between like cases. Against 36 measured valence offsets at insulators, HSE06 was 0.73 eV off on average (36% of their size), mostly too low. That missed our marks, but beat predicting no change between like cases. HSE06's isotropic hyperfine couplings were a median of 22% from 9 measured ones. That missed our marks, but beat predicting no change between like cases."}], "members": [{"member": "0%: a dangling bond on Si, backed by three Si (a centre of the Pb family), with Si", "note": "The stack was built round an H atom at this site, so a larger passivant may have less room than one that was there as the insulator grew.", "HSE06": 4.28, "HISS": 4.39, "r²SCAN": 4.4}, {"member": "25%: a dangling bond on Si, backed by three Si (a centre of the Pb family), with Si₀.₇₅Ge₀.₂₅", "note": "The stack was built round an H atom at this site, so a larger passivant may have less room than one that was there as the insulator grew.", "HSE06": 4.28, "HISS": 4.39, "r²SCAN": 4.39}], "agreement": {"margin": 0.05, "all methods": {"on_each_member's_sign": {"agree": 2, "disagree": 0}, "on_each_pair's_order": {"agree": 0, "disagree": 0, "too_close_to_tell": 1}}, "HISS against HSE06": {"on_each_member's_sign": {"agree": 2, "disagree": 0}, "on_each_pair's_order": {"agree": 0, "disagree": 0, "too_close_to_tell": 1}, "mean_difference": 0.11, "mean_absolute_difference_as_percent_of_the_mean_size": 2.6, "mean_absolute_difference_in_changes_between_members_as_percent_of_their_mean_size": null}, "r²SCAN against HSE06": {"on_each_member's_sign": {"agree": 2, "disagree": 0}, "on_each_pair's_order": {"agree": 0, "disagree": 0, "too_close_to_tell": 1}, "mean_difference": 0.115, "mean_absolute_difference_as_percent_of_the_mean_size": 2.7, "mean_absolute_difference_in_changes_between_members_as_percent_of_their_mean_size": null}}}, {"quantity": "the energy that passivation takes up, in eV, with atoms exchanged with their elements and the Fermi level at mid-gap in the material that each member names", "methods_and_checks": [{"for": ["0%: a dangling bond on Si, backed by three Si (a centre of the Pb family), with Si"], "about": "Plane-wave PAW DFT, with waves that fade out about a cutoff of 510 eV and end at 561, the one k-point (¼, ¼, ¼) and 0.01 eV of Gaussian smearing. The meta-GGA r²SCAN and the screened hybrid HSE06 each relaxed all the atoms, at a fixed lattice. The learned potential PET-MAD proposed the forms. Each defect is in its lowest held charge, and a group such as OH is whole unless a note says otherwise. A layer's band edges are calculated apart, in the same functional on a k-mesh, and lined up by the potential at its inner atoms. They are the bulk material's, and lack a thin layer's confinement, though a monolayer's are those of the lone sheet. A crystal's have r²SCAN's shift from spin–orbit coupling, which nothing else has, and a glass's lie in the tails of its bands. Against 10 measured activation energies of H₂'s reaction with dangling bonds and of the H's loss, with zero-point terms, HSE06 was 0.35 eV off on average (16% of their size). That missed our marks, but beat predicting no change between like cases. The others' mean misses were: HISS 0.36 eV (17%), r²SCAN 0.39 eV (18%). At the Si and Ge of a channel, its barriers counted from H₂ in the gas were on average 0.33 eV too low (21%), and its energies to free an H atom 0.48 eV too high (18%). Some of the measured barriers count from H₂ dissolved in the oxide, which could move that first error by 0.1 eV (6%) either way. Those are all in Si, SiGe, SiC or SiO₂, and no other material's, passivant's or step's energy was checked. r²SCAN's anharmonic X–H stretches were on average 2.6% from 12 measured ones, some of them on free surfaces. That failed our check, as it did no better between like cases than predicting no change. Against 10 measured levels of dangling bonds at Si and SiC under SiO₂, HSE06 was 0.58 eV off on average (28% of the gap). That failed our check, as it did no better between like cases than predicting no change. On Si its +1/0 levels were on average 0.31 eV too low (28%), and its 0/−1 levels 0.13 eV too high (12%). On SiC those of a C adatom over a second-layer C, which may not be the measured centre, were 2.01 eV too high (62%). Against 46 measured levels of main-group defects in bulk crystals, placed in the middle of such stacks' channels, HSE06 gave a value for 43, and was 0.13 eV off on average (7% of the gap). That missed our marks, but beat predicting no change between like cases. Against 24 measured levels of transition metals placed likewise, HSE06 was 0.18 eV off on average (13% of the gap). That passed our check. Against 9 measured levels in insulators, which are less surely assigned, HSE06 gave a value for 7, and was 0.54 eV off on average (8% of the insulator's calculated gap), mostly too low. That missed our marks, but beat predicting no change between like cases. Against 36 measured valence offsets at insulators, HSE06 was 0.73 eV off on average (36% of their size), mostly too low. That missed our marks, but beat predicting no change between like cases. HSE06's isotropic hyperfine couplings were a median of 22% from 9 measured ones. That missed our marks, but beat predicting no change between like cases. For SiO₂ on Si(110), the HSE06 barrier for holes from Si into amorphous SiO₂, as a mean over its interfaces, is 0.91 eV (20%) under the median of 4 laboratories' measurements. For SiO₂ on Si(110), the HSE06 barrier for electrons from the valence edge of Si into amorphous SiO₂, as a mean over its interfaces, is 0.33 eV (8%) under the median of 2 laboratories' measurements."}, {"for": ["25%: a dangling bond on Si, backed by three Si (a centre of the Pb family), with Si₀.₇₅Ge₀.₂₅"], "about": "Plane-wave PAW DFT, with waves that fade out about a cutoff of 510 eV and end at 561, the one k-point (¼, ¼, ¼) and 0.01 eV of Gaussian smearing. The meta-GGA r²SCAN and the screened hybrid HSE06 each relaxed all the atoms, at a fixed lattice. The learned potential PET-MAD proposed the forms. Each defect is in its lowest held charge, and a group such as OH is whole unless a note says otherwise. A layer's band edges are calculated apart, in the same functional on a k-mesh, and lined up by the potential at its inner atoms. They are the bulk material's, and lack a thin layer's confinement, though a monolayer's are those of the lone sheet. A crystal's have r²SCAN's shift from spin–orbit coupling, which nothing else has, and a glass's lie in the tails of its bands. Against 10 measured activation energies of H₂'s reaction with dangling bonds and of the H's loss, with zero-point terms, HSE06 was 0.35 eV off on average (16% of their size). That missed our marks, but beat predicting no change between like cases. The others' mean misses were: HISS 0.36 eV (17%), r²SCAN 0.39 eV (18%). At the Si and Ge of a channel, its barriers counted from H₂ in the gas were on average 0.33 eV too low (21%), and its energies to free an H atom 0.48 eV too high (18%). Some of the measured barriers count from H₂ dissolved in the oxide, which could move that first error by 0.1 eV (6%) either way. Those are all in Si, SiGe, SiC or SiO₂, and no other material's, passivant's or step's energy was checked. r²SCAN's anharmonic X–H stretches were on average 2.6% from 12 measured ones, some of them on free surfaces. That failed our check, as it did no better between like cases than predicting no change. Against 10 measured levels of dangling bonds at Si and SiC under SiO₂, HSE06 was 0.58 eV off on average (28% of the gap). That failed our check, as it did no better between like cases than predicting no change. On Si its +1/0 levels were on average 0.31 eV too low (28%), and its 0/−1 levels 0.13 eV too high (12%). On SiC those of a C adatom over a second-layer C, which may not be the measured centre, were 2.01 eV too high (62%). Against 46 measured levels of main-group defects in bulk crystals, placed in the middle of such stacks' channels, HSE06 gave a value for 43, and was 0.13 eV off on average (7% of the gap). That missed our marks, but beat predicting no change between like cases. Against 24 measured levels of transition metals placed likewise, HSE06 was 0.18 eV off on average (13% of the gap). That passed our check. Against 9 measured levels in insulators, which are less surely assigned, HSE06 gave a value for 7, and was 0.54 eV off on average (8% of the insulator's calculated gap), mostly too low. That missed our marks, but beat predicting no change between like cases. Against 36 measured valence offsets at insulators, HSE06 was 0.73 eV off on average (36% of their size), mostly too low. That missed our marks, but beat predicting no change between like cases. HSE06's isotropic hyperfine couplings were a median of 22% from 9 measured ones. That missed our marks, but beat predicting no change between like cases."}], "members": [{"member": "0%: a dangling bond on Si, backed by three Si (a centre of the Pb family), with Si", "note": "The stack was built round an H atom at this site, so a larger passivant may have less room than one that was there as the insulator grew.", "HSE06": -3.89, "HISS": -4.16, "r²SCAN": -3.95}, {"member": "25%: a dangling bond on Si, backed by three Si (a centre of the Pb family), with Si₀.₇₅Ge₀.₂₅", "note": "The stack was built round an H atom at this site, so a larger passivant may have less room than one that was there as the insulator grew.", "HSE06": -3.89, "HISS": -4.17, "r²SCAN": -3.94}], "agreement": {"margin": 0.05, "all methods": {"on_each_member's_sign": {"agree": 2, "disagree": 0}, "on_each_pair's_order": {"agree": 0, "disagree": 0, "too_close_to_tell": 1}}, "HISS against HSE06": {"on_each_member's_sign": {"agree": 2, "disagree": 0}, "on_each_pair's_order": {"agree": 0, "disagree": 0, "too_close_to_tell": 1}, "mean_difference": -0.275, "mean_absolute_difference_as_percent_of_the_mean_size": 7.1, "mean_absolute_difference_in_changes_between_members_as_percent_of_their_mean_size": null}, "r²SCAN against HSE06": {"on_each_member's_sign": {"agree": 2, "disagree": 0}, "on_each_pair's_order": {"agree": 0, "disagree": 0, "too_close_to_tell": 1}, "mean_difference": -0.055, "mean_absolute_difference_as_percent_of_the_mean_size": 1.4, "mean_absolute_difference_in_changes_between_members_as_percent_of_their_mean_size": null}}}]}